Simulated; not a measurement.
{"formula": "As2Te5", "space_group": "C2/m", "property": "orbital make-up of the electronic states", "method": {"name": "r²SCAN+rVV10, with Löwdin's projections of the states", "program": "our DFT code", "known_error": "In our tests on 61 crystals, our DFT code and VASP agreed within 0.05 eV on a centre and 1 point on a share nine times in ten, but another choice of orbitals often changes a share by 10 to 60% of itself, and typically moves a centre by 0.1 eV, or by 0.3 for an early metal's d and 0.7 for a metal's p."}, "notes": ["Our DFT code projects the states on free atoms' orbitals, made orthogonal by Löwdin's method, and our own script averages over energy, so counts and shares are approximate.", "A shell's centre is the mean energy of the middle 80% of its filled states, over all its element's atoms, and its marks are the means around their 10% and 90% points. Its count includes its share of the bonds, so a formally empty shell has one too.", "Energies are from the Fermi level, and states are counted down to −17 eV. A shell may have gaps between its marks, so its centre is a mean and needn't be a level. Weight in a distant band can pull a mark far out, and the centre too.", "Densities of states are of both spins, and are converged to about 5%, except beside narrow peaks and in dips. Those at the Fermi level are averaged over about 0.1 eV, so beside a steep edge they take in its tail.", "The rest of the states lies in shells that aren't named, such as most elements' outer s, or in no orbital, as between the atoms.", "These states are calculated without spin–orbit coupling, which would split Te 5p."], "caution": "The crystal's structure or ground state is in some doubt; see the notes after the results.", "structure": {"cell": {"a": 14.142, "b": 4.037, "c": 8.481, "beta": 115.83}, "sites": [["As", "4i", 0.2816, 0, 0.1531], ["Te", "2a", 0, 0, 0], ["Te", "4i", 0.2174, 0, 0.6366], ["Te", "4i", 0.5132, 0, 0.7489]], "relaxed_in": "r²SCAN+rVV10", "starting_structure": "a calculated one from the Open Quantum Materials Database"}, "values": {"filled_shells": {"As 4s": {"electrons_per_atom": 1.8, "centre_eV": -11.27, "lower_mark_eV": -14.0, "upper_mark_eV": -5.0}, "As 4p": {"electrons_per_atom": 3.1, "centre_eV": -4.19, "lower_mark_eV": -9.5, "upper_mark_eV": -1.7}, "Te 5s": {"electrons_per_atom": 1.9, "centre_eV": -11.27, "lower_mark_eV": -13.5, "upper_mark_eV": -6.5}, "Te 5p": {"electrons_per_atom": 4.0, "centre_eV": -2.94, "lower_mark_eV": -6.6, "upper_mark_eV": -0.8}}, "states_at_the_fermi_level_per_eV_per_atom": 0.041, "mean_states_per_eV_per_atom_in_ranges_from_the_fermi_level": {"−1.5 to 0 eV": 0.61, "−0.3 to 0 eV": 0.11, "0 to 0.3 eV": 0.071, "0 to 1.5 eV": 0.36}, "shares_at_the_fermi_level_percent": {"Te 5p": 69, "As 4p": 18, "As 4s": 6, "Te 5s": 4, "the rest": 3}, "states_at_the_fermi_level_per_eV_per_atom_of_its_element": {"As 4s": 0.009, "As 4p": 0.025, "Te 5s": 0.003, "Te 5p": 0.04}}, "ground_state": {"method": "r²SCAN+rVV10", "program": "our DFT code", "energy_above_hull_meV_per_atom": 46, "magnetic_order": "none"}, "notes_on_the_results": {"notes": ["Within 1.5 eV of the Fermi level the density of states, per eV and atom and averaged over about 0.1 eV, is highest (0.96) at −0.80 eV. Within 1.5 eV of the Fermi level it is lowest (0.036) at +0.05 eV.", "The remaining notes are on the crystal's structure and ground state.", "The crystal's relaxation moved far from the starting structure.", "The ground state's bands, in r²SCAN+rVV10, touch or overlap only slightly, and that functional can close a real gap."]}, "run_times": {"this_property": ["Our DFT code, r²SCAN+rVV10 single point with density of states (7 atoms, 405 k-points, 2,601-point k-mesh for the density of states): 43 s on 16 vCPUs (AMD EPYC)."]}}